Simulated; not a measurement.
{"formula": "Sr2Pd4Bi3", "space_group": "Cmce", "property": "electric field gradients and quadrupole couplings", "method": {"name": "r²SCAN", "program": "our DFT code", "known_error": "In our tests on 74 crystals, 83 quadrupole couplings of various elements lay typically 10% from the measured ones, and within 25% four times in five, though small ones can be far off."}, "notes": ["The gradients are for atoms at rest. Vzz is the tensor's principal value of largest size. A coupling is the size of eQVzz/h, for the isotope's tabulated quadrupole moment Q (Stone, IAEA, INDC(NDS)-0833, 2021, and for Bi arXiv:2503.19488). A site's number counts its element's sites in the structure's order. The gradients are calculated with harder PAW data than usual, which can change the gradients at elements other than Bi by about a tenth.", "Spin–orbit coupling is left out, which can move the gradients at and beside Bi. In our tests it moved some heavy elements' by next to nothing, and Bi's in Bi₂Se₃ by over half."], "caution": "Some of these results are doubtful; see the notes after them.", "values": {"sites": {"Sr": {"Vzz_1e21_V_per_m2": 3.31, "asymmetry": 0.12, "isotope": "87Sr", "quadrupole_coupling_size_MHz": 24.4, "highest_NQR_line_MHz": 4.07}, "Pd1": {"Vzz_1e21_V_per_m2": 12.5, "asymmetry": 0.07, "isotope": "105Pd", "quadrupole_coupling_size_MHz": 200, "highest_NQR_line_MHz": 60.0}, "Pd2": {"Vzz_1e21_V_per_m2": -1.42, "asymmetry": 0.54, "isotope": "105Pd", "quadrupole_coupling_size_MHz": 22.7, "highest_NQR_line_MHz": 6.47}, "Bi1": {"Vzz_1e21_V_per_m2": 5.01, "asymmetry": 0.75, "Vzz_axis": "at 36° to its shortest bond (to Pd)", "isotope": "209Bi", "quadrupole_coupling_size_MHz": 51.1, "highest_NQR_line_MHz": 8.13}, "Bi2": {"Vzz_1e21_V_per_m2": -38.9, "asymmetry": 0.76, "Vzz_axis": "along b (towards a neighbouring Pd)", "isotope": "209Bi", "quadrupole_coupling_size_MHz": 397, "highest_NQR_line_MHz": 63.0}}}, "structure": {"cell": {"a": 6.582, "b": 17.105, "c": 7.602}, "sites": [["Sr", "8f", 0, 0.101, 0.414], ["Pd", "8e", 0.25, 0.4256, 0.25], ["Pd", "8f", 0, 0.1664, 0.0061], ["Bi", "4a", 0, 0, 0], ["Bi", "8e", 0.25, 0.259, 0.25]], "relaxed_in": "r²SCAN", "starting_structure": "a calculated one from the Alexandria database"}, "ground_state": {"method": "r²SCAN", "program": "our DFT code", "energy_above_hull_meV_per_atom": 45, "magnetic_order": "none"}, "notes_on_the_results": {"notes": ["At Bi1, a coarser mesh of k-points changes the gradient by 9%.", "By Löwdin's projections, Bi1's p orbital along the axis of Vzz holds 1.15 electrons, and the two across it 1.20 each on average; Bi2's p orbital along the axis of Vzz holds 1.23 electrons, and the two across it 1.04 each on average. These counts move charge from anions to cations, so they compare only between sites with like neighbours, and to about 0.03 electron. In our tests an imbalance of under 0.2 electron followed the gradient poorly.", "The gradient at Pd1 and Pd2 is what is left of large parts that cancel. In our repeats of gradients over 0.3 × 10²¹ V/m² that passed our other checks, our DFT code's and VASP's sizes differed by over a quarter at 3 of 36 sites of Pd and 12 of 55 of Pt.", "At Sr, Pd1 and Pd2, a coarser mesh of k-points may change the gradient by up to a quarter, or by 0.04 × 10²¹ V/m² where it is small."]}, "run_times": {"this_property": ["Our DFT code, r²SCAN single point with electric field gradients, 2 runs (18 atoms, 800 eV cutoff): 85 s (216 k-points) and 1.9 min (480 k-points) on 16 vCPUs (Intel Xeon).", "Our DFT code, r²SCAN single point (18 atoms, 216 k-points): 45 s on 16 vCPUs (Intel Xeon).", "Together these used 64 vCPU-minutes."]}}